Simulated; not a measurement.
{"formula": "RbV3O8", "space_group": "P2_1/m", "property": "surface energy and band edges", "of": {"face": "(0 1 0)", "termination": "VO, with O at 0.25 Å beneath it as cut"}, "method": {"name": "r²SCAN on a slab, with HSE06 for the band edges that are marked so", "program": "dft", "known_error": "In our tests on ten faces, ionisation energies were on average 0.4 eV off in HSE06 and 0.8 in r²SCAN, and up to 1.1 and 1.7 too low (MgO), and seven faces' affinities 0.3 and 0.4 eV off on average, and up to 0.9 and 1.2; the surface energy is untested."}, "notes": ["The cut breaks 10.1 Rb–O (3.44 to 3.62 Å) and 10.1 V–O (1.59 to 1.94 Å) bonds per nm², for the two new faces together.", "The slab is bare and stoichiometric. A learned potential (PET-OMat) chose its cut and starting positions, from which r²SCAN relaxed it, with its middle held. A reconstruction may have been missed.", "The remaining notes are on the crystal's structure and ground state.", "In our tests on thirteen oxides of pentavalent V, the gap in r²SCAN was from 13% narrower than the measured one to 30% wider, and more often wider."], "caution": "Some of these results are doubtful; see the notes after them.", "structure": {"cell": {"a": 5.01, "b": 8.426, "c": 7.934, "beta": 97.01}, "sites": [["Rb", "2e", 0.0571, 0.25, 0.4391], ["V", "2e", 0.0768, 0.25, 0.9296], ["V", "4f", 0.4386, 0.5548, 0.1814], ["O", "2e", 0.4189, 0.25, 0.749], ["O", "2e", 0.8871, 0.25, 0.0759], ["O", "4f", 0.1138, 0.6006, 0.2237], ["O", "4f", 0.3186, 0.088, 0.9949], ["O", "4f", 0.435, 0.5627, 0.6729]], "relaxed_in": "r²SCAN", "starting_structure": "a calculated one from the Materials Project", "slab": {"atoms": 72, "thickness_A": 25.3, "surface_cell": {"a": 5.01, "b": 7.93, "gamma": 97.0}}}, "values": {"surface_energy_J_per_m2": 0.41, "ionisation_energy_eV": 7.92, "electron_affinity_eV": 5.61, "ionisation_energy_hse06_eV": 8.66, "electron_affinity_hse06_eV": 5.2, "gap_at_face_eV": 2.31, "tensile_surface_stress_averaged_over_directions_N_per_m": -0.4, "outer_atoms_move_out_from_slab_middle_A": {"O": 0.85, "V": -0.25}}, "ground_state": {"method": "r²SCAN", "program": "dft", "energy_above_hull_meV_per_atom": 0, "magnetic_order": "none"}, "notes_on_the_results": {"notes": ["Relaxing forms new V–O bonds of 1.60 Å in place of severed ones.", "It moves O atoms by up to 2.8 Å, so the values are of a face that has rearranged, and may no longer end as it was cut.", "The surface stress isn't converged with thickness: a thinner slab gives -0.7 N/m.", "Another cut of this face gives 0.41 J/m².", "The remaining notes are on the crystal's structure and ground state.", "Learned potentials relaxed some other structures of this formula and put them higher, and DFT didn't calculate them, so one may still be lower."]}, "run_times": {"this_property": ["The learned potential PET-OMat, first guess at the structure, which DFT may not use (24 atoms): 16 s on 4 vCPUs (Intel Xeon).", "The learned potential PET-OMat, screening and relaxations of candidate slabs, 3 runs (at most 128 atoms): from 2.8 min (1 face) to 7.8 min (13 faces) on 16 vCPUs, summing to 14 min.", "r²SCAN relaxation in a fixed cell (48 atoms, 8 k-points, cell with vacuum, 5 steps): 2.0 min on 4 vCPUs (Intel Xeon Platinum 8488C).", "r²SCAN single point, 3 runs: from 14 s (24 atoms, 40 k-points) to 40 s (48 atoms, 12 k-points, cell with vacuum) on 4 vCPUs, summing to 81 s.", "r²SCAN relaxation in a fixed cell, 7 runs (cell with vacuum): from 35 s (72 atoms, 8 k-points, 2 steps) to 2.4 min (72 atoms, 8 k-points, 9 steps) on 16 vCPUs, summing to 6.7 min.", "r²SCAN single point, 10 runs (cell with vacuum): from 9 s (48 atoms, 6 k-points) to 71 s (72 atoms, 8 k-points) on 16 vCPUs (Intel Xeon), summing to 4.3 min.", "r²SCAN single point, 2 runs: 24 s (24 atoms, 36 k-points) and 60 s (48 atoms, 6 k-points, cell with vacuum) on 4 vCPUs (Intel Xeon).", "r²SCAN single point with band energies, 4 runs (72 atoms, cell with vacuum): from 78 s (12 k-points, bands at 22 k-points) to 2.8 min (12 k-points, bands at 29 k-points) on 16 vCPUs (Intel Xeon), summing to 7.2 min.", "r²SCAN single point with band energies, 2 runs (24 atoms, bands at 1 k-point): 22 s (24 k-points) and 28 s (36 k-points) on 4 vCPUs (Intel Xeon).", "HSE06 single point with band energies (24 atoms, 36 k-points, bands at 2 k-points): 37 s on 16 vCPUs (Intel Xeon).", "HSE06 single point, 4 runs (48 atoms, 6 k-points, cell with vacuum): 45 s to 2.9 min each on 16 vCPUs, summing to 5.9 min.", "Together these used 11 vCPU-hours.", "These runs were for 4 cuts of its faces together."]}}